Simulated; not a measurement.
{"formula": "RbInS2", "space_group": "I4/mcm", "property": "infrared spectrum", "method": {"name": "r²SCAN+rVV10, from the harmonic vibrations at Γ and the Born charges, with the response to a field in r²SCAN", "program": "dft", "known_error": "In our tests of r²SCAN on 200 measured infrared and Raman lines of 41 crystals, half of the frequencies were within 1.6% and nine in ten within 7%, soft ones worst, but no intensity was compared with a measurement."}, "notes": ["Only a few kinds of bond are examined in naming a mode's motion, so it may also stretch others.", "The lines are at their harmonic, transverse frequencies. Stability away from Γ wasn't calculated. Intensities are areas, averaged over directions and for a mole of the formula as it's written. A relative one has the largest as 100, and is null where symmetry forbids the line. Brackets give the direction of the field that is absorbed. Only the main shares of the kinetic energy are given.", "The remaining notes are on the crystal's structure and ground state.", "The gap in r²SCAN+rVV10 is typically 20 to 30% too narrow, by our tests."], "caution": "The crystal's structure or ground state is in some doubt; see the notes after the results.", "structure": {"cell": {"a": 7.966, "c": 6.753}, "sites": [["Rb", "4a", 0, 0, 0.25], ["In", "4b", 0, 0.5, 0.25], ["S", "8h", 0.1635, 0.6635, 0]], "relaxed_in": "r²SCAN+rVV10", "starting_structure": "a calculated one from the Materials Cloud three-dimensional crystals database, as copied in the data set Massive Atomic Diversity"}, "values": {"infrared_active_lines": 5, "strongest_line_cm-1": 253, "its_intensity_km_per_mol": 472, "total_intensity_km_per_mol": 951, "highest_polar_longitudinal_frequency_cm-1": 326, "lines": [{"frequency_cm-1": 69, "symmetry": "A2u (∥ c)", "relative_intensity": 1, "raman_active": false, "kinetic_energy": "Rb 67%, In 25%"}, {"frequency_cm-1": 71, "symmetry": "Eg", "relative_intensity": null, "raman_active": true, "kinetic_energy": "Rb 88%"}, {"frequency_cm-1": 83, "symmetry": "Eg", "relative_intensity": null, "raman_active": true, "kinetic_energy": "In 77%"}, {"frequency_cm-1": 94, "symmetry": "Eu (⊥ c)", "relative_intensity": 4, "raman_active": false, "kinetic_energy": "Rb 61%, In 30%"}, {"frequency_cm-1": 107, "symmetry": "A2g", "relative_intensity": null, "raman_active": false, "kinetic_energy": "Rb 64%, S 36%"}, {"frequency_cm-1": 152, "symmetry": "B1g", "relative_intensity": null, "raman_active": true, "kinetic_energy": "S 100%"}, {"frequency_cm-1": 152, "symmetry": "A2g", "relative_intensity": null, "raman_active": false, "kinetic_energy": "S 64%, Rb 36%"}, {"frequency_cm-1": 160, "symmetry": "B2g", "relative_intensity": null, "raman_active": true, "kinetic_energy": "In 82%, S 18%"}, {"frequency_cm-1": 171, "symmetry": "Eu (⊥ c)", "relative_intensity": 34, "raman_active": false, "kinetic_energy": "S 88%"}, {"frequency_cm-1": 253, "symmetry": "A2u (∥ c)", "relative_intensity": 100, "raman_active": false, "kinetic_energy": "S 68%, In 32%", "motion": "stretches In–S"}, {"frequency_cm-1": 263, "symmetry": "Eg", "relative_intensity": null, "raman_active": true, "kinetic_energy": "S 89%", "motion": "stretches In–S"}, {"frequency_cm-1": 272, "symmetry": "B1u", "relative_intensity": null, "raman_active": false, "kinetic_energy": "S 100%", "motion": "stretches In–S"}, {"frequency_cm-1": 285, "symmetry": "Eu (⊥ c)", "relative_intensity": 63, "raman_active": false, "kinetic_energy": "S 79%, In 21%", "motion": "stretches In–S"}, {"frequency_cm-1": 310, "symmetry": "A1g", "relative_intensity": null, "raman_active": true, "kinetic_energy": "S 100%", "motion": "stretches In–S"}, {"frequency_cm-1": 340, "symmetry": "B2g", "relative_intensity": null, "raman_active": true, "kinetic_energy": "S 82%, In 18%", "motion": "stretches In–S"}]}, "ground_state": {"method": "r²SCAN+rVV10", "program": "dft", "energy_above_hull_meV_per_atom": 24, "magnetic_order": "none"}, "notes_on_the_results": {"notes": ["By symmetry, the optical modes are A1g + B1g + 2B2g + 3Eg, seen in Raman spectra alone; 2A2u + 3Eu, seen in infrared spectra alone; and 2A2g + B1u, seen in neither.", "The Born charges, as means over directions and each element's atoms, are 1.23 for Rb, 2.63 for In and −1.93 for S. A line's dipole needn't follow from the mean Born charges, since their principal values run from 2.07 to 3.73 for In and from −2.39 to −1.38 for S.", "The remaining notes are on the crystal's structure and ground state.", "The crystal lies 24 meV per atom above another structure of this formula, a measured one (COD 1535651) in space group C2/c."]}, "run_times": {"this_property": ["r²SCAN+rVV10 finite-difference Γ-point phonons with their ground state (8 atoms, 4×4×4 k-mesh): 21 s on 16 vCPUs (Intel Xeon).", "r²SCAN DFPT permittivity and Born charges with their ground state (8 atoms, 4×4×4 k-mesh, further k-points of its own for the field's response): 21 s on 4 vCPUs (AMD EPYC).", "Together these used 7.0 vCPU-minutes."]}}